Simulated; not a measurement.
{"material": "amorphous Ti₄₈La₃₅Nb₁₇ oxide", "family": "optical oxide films and glasses", "design": {"base": "Ti", "second": "La", "second_percent": 35, "third": "Nb", "third_percent": 17, "fourth": null, "fourth_percent": 0}, "nominal_atomic_percent": {"La": 12.03, "Nb": 5.84, "O": 65.64, "Ti": 16.49}, "method": "The learned potential PET-MAD-S 1.6 cooled 6 melts of about 101 atoms (starting temperature 3300 to 3900 K) at 73 to 85 K/ps, with its pressure corrected to DFT's, to 45% of their starting temperature, and then to 300 K in a few ps. r²SCAN+rVV10 then relaxed each glass's atoms and volume at 0 K. Springs kept the hot anions from pairing. So fast a quench leaves more disorder than a real glass has, and the composition may really crystallise or unmix. VASP then calculated the cells in r²SCAN+rVV10 at one k-point, without spin. A cell counts as relaxed if no force is over 0.15 eV/Å. A learned potential proposes how the ions follow a strain or a field, and directions in which it slides are pinned. That can leave one cell's modulus a fifth too high. The moduli are Voigt's averages, an upper bound. Neighbours are counted within 1.32 times the cation's usual distance to its three nearest anions, and their means are over the cations. The mean bond length averages each kind of bond's median. The formation energy is from the elements' crystals and molecules, whose runs had their own cutoff and k-meshes, with no correction. The electrons' responses are plain r²SCAN's. The spectrum is of independent electrons on a finer mesh, with the empty bands raised by HSE06's shift. Tauc's line is fitted where α is 30,000 to 200,000 per cm, and no gap is given where it ends well below the cells' lowest transitions. The index is at 633 nm, from ε∞ in a finite field, with that spectrum's dispersion.", "check_against_measurements": {"summary": "Against measurements on dense films and bulk glasses of oxides and oxynitrides, this method's mean error, and its root-mean-square error in a change, were: density 1% low and 5% (45 cases); Young's modulus 18% low and 21% (29 cases); index 1% high and 3% (34 cases); dielectric constant κ 3% low and 37% (76 cases); Tauc gap 13% low and 23% (31 cases, and 1 with no value). Over amorphous materials of all sorts, they were 1% high and 2% for 50 bond lengths, and 1% high and 13% for 53 coordination numbers. No formation energy or thermal conductivity was compared.", "properties": {"density": {"bar": "met", "least_change_taken_as_resolved": "12%"}, "Young's modulus": {"bar": "missed, with an error in a change of 21% (23% among films), against a bar of 11% and 64% for predicting no change", "least_change_taken_as_resolved": "26%"}, "refractive index": {"bar": "missed, with an error in a change of 4.1% among films, against a bar of 3.5% and 19% for predicting no change", "least_change_taken_as_resolved": "7%"}, "dielectric constant κ": {"bar": "missed, with an error in a change of 37% (45% among films), against a bar of 15% and 90% for predicting no change", "least_change_taken_as_resolved": "57%"}, "Tauc gap": {"bar": "missed, with an error in a change of 23%, against a bar of 9% and 39% for predicting no change", "least_change_taken_as_resolved": "26%"}, "mean bond length": {"bar": "missed, with an error in a change of 2.7% among films, against a bar of 2% and 22% for predicting no change", "least_change_taken_as_resolved": "4%"}, "mean coordination number": {"bar": "missed, with an error in a change of 13% (15% among films), against a bar of 10% and 69% for predicting no change", "least_change_taken_as_resolved": "17%"}}}, "known_limit": "In the comparison with measurements, five of nine films with much La or Zr had a calculated κ of 1.6 to 1.8 times the measured one, though two of LaLuO₃ had a third too little. So a rise in κ that comes from adding either may not be real.", "density_g_per_cm3": {"mean": 5.079, "standard_error": 0.05, "cells": 6}, "youngs_modulus_gpa": {"mean": 99.838, "standard_error": 5.174, "cells": 6}, "refractive_index": {"mean": 2.209, "standard_error": 0.02, "cells": 4}, "static_dielectric_constant": {"mean": 25.75, "standard_error": 1.124, "cells": 4}, "tauc_gap_ev": {"mean": 4.306, "standard_error": 0.085, "cells": 4}, "mean_coordination": {"mean": 6.322, "standard_error": 0.071, "cells": 6}, "mean_bond_length_angstrom": {"mean": 2.191, "standard_error": 0.005, "cells": 6}, "formation_energy_ev_per_atom": {"mean": -3.444, "standard_error": 0.008, "cells": 6}, "reuss_lower_bound_on_youngs_modulus_gpa": 88.54, "neighbours": {"La": {"O": {"number": 7.877, "median_distance_angstrom": 2.526}}, "Nb": {"O": {"number": 5.686, "median_distance_angstrom": 1.959}}, "O": {"La": {"number": 1.448, "median_distance_angstrom": 2.526}, "Nb": {"number": 0.501, "median_distance_angstrom": 1.959}, "Ti": {"number": 1.363, "median_distance_angstrom": 1.92}}, "Ti": {"O": {"number": 5.41, "median_distance_angstrom": 1.92}}}, "spectrum": {"note": "Near and below the gap it includes the defect states that so fast a quench leaves.", "photon_energy_ev": [3.3, 3.8, 4.3, 4.8, 5.3, 5.8, 6.3, 6.8, 7.3], "epsilon_2": [0.0, 0.0, 0.037, 0.792, 2.798, 4.46, 5.239, 5.299, 5.369]}, "notes_on_the_results": {"remarks": ["HSE06's highest filled and lowest empty levels at Γ, which may be a defect's, lie 4.42, 4.18, 4.47, 4.54 eV apart in the cells. It puts the six levels on each side of the gap 1.17 eV further apart, on average, than r²SCAN does.", "Tauc's line is fitted to the cells' mean r²SCAN spectrum of independent electrons, raised by that much, where α is 30,000 to 200,000 cm⁻¹. α first reaches 10,000 cm⁻¹ at 4.50 eV and 100,000 cm⁻¹ at 4.95 eV.", "The cells' own indices are 2.220, 2.260, 2.182, 2.174, and those cells' mean density is 5.043 g/cm³."]}, "run_times": ["melt and quench on the learned potential PET-MAD-S 1.6 (with VASP's single points, to correct its pressure), 6 runs (99 to 102 atoms): 5,845 to 15,187 s each on 4 vCPUs (AMD EPYC, Intel Xeon).", "r²SCAN+rVV10 relaxation in VASP, 6 runs (99 to 102 atoms): 538 to 2,567 s each on 16 vCPUs (AMD EPYC, Intel Xeon).", "r²SCAN response to a field in VASP, 4 runs (99 to 102 atoms): 1,994 to 4,393 s each on 16 vCPUs (AMD EPYC, Intel Xeon).", "r²SCAN+rVV10 force constants in VASP, 4 runs (99 to 102 atoms): 946 to 2,299 s each on 16 vCPUs (AMD EPYC, Intel Xeon).", "r²SCAN+rVV10 elastic constants in VASP, 6 runs (99 to 102 atoms): 1,348 to 2,733 s each on 16 vCPUs (AMD EPYC, Intel Xeon).", "HSE06 levels in VASP, 4 runs (99 to 102 atoms): 343 to 694 s each on 16 vCPUs (AMD EPYC, Intel Xeon).", "r²SCAN optical spectrum in VASP, 4 runs (99 to 102 atoms): 1,029 to 1,647 s each on 16 vCPUs (AMD EPYC, Intel Xeon).", "r²SCAN response to a field in VASP (again, by damped steps, as the Born charges had missed their sum rule) (102 atoms): 2,708 s on 16 vCPUs (Intel Xeon)."]}